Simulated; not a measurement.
{"formula": "HgTiI3", "space_group": "P-6c2", "property": "effective masses", "method": {"name": "r²SCAN+U+rVV10 without spin–orbit coupling or phonons, as the bare bands' conductivity masses, averaged over each edge's carriers at 300 K", "program": "The DFT code and BoltzTraP2 26.3.1"}, "notes": ["A carrier's mass is the harmonic mean over directions.", "The distance to the next band is the least at one k-point, among the states within 0.1 eV of the edge.", "The moments are held in their order, which a real crystal may have lost at 300 K. Another order, even of nearly the same energy, can halve or double a heavy mass.", "These masses can depend strongly on the U, and with the same U two codes differed by a quarter in one of our tests. Real carriers in such a crystal may hop as small polarons, which are left out.", "Coordinates of k are in the reciprocal axes of the conventional cell.", "The remaining notes are on the crystal's structure and ground state.", "In our tests on five chlorides and bromides, the gap in r²SCAN with a U was up to 1.5 eV too narrow.", "r²SCAN+U+rVV10 can choose the wrong magnetic order, or give one to a crystal that really has none.", "A U can give moments to a compound with one d electron that really has none, as it does the metal SrVO₃, and VO₂, whose ions really pair."], "caution": "Some of these results are doubtful; see the notes after them.", "values": {"electron_mass_mₑ": 3.6, "electron_masses_by_direction_mₑ": {"in the ab plane": 5.8, "along c": 2.0}, "electron_density_of_states_mass_mₑ": 5.5, "effective_density_of_conduction_states_at_300_K_per_cm3": 3.2e+20, "conduction_bottom_at": "near k = (0.33, 0.33, 0.43)", "distance_to_the_next_conduction_band_of_its_spin_eV": 0.0, "hole_mass_mₑ": 0.72, "hole_masses_by_direction_mₑ": {"in the ab plane": 6.0, "along c": 0.26}, "hole_density_of_states_mass_mₑ": 2.5, "effective_density_of_valence_states_at_300_K_per_cm3": 1e+20, "valence_top_at": "K", "distance_to_the_next_valence_band_of_its_spin_eV": 0.85}, "structure": {"cell": {"a": 8.521, "c": 6.679}, "sites": [["Hg", "2a", 0, 0, 0], ["Ti", "2c", "1/3", "2/3", 0], ["I", "6k", 0.0571, 0.4103, 0.25]], "relaxed_in": "r²SCAN+U+rVV10 (U = 1.4 eV on Ti)", "starting_structure": "a calculated one, made by putting other elements into a structure from the Materials Project or the Crystallography Open Database and relaxing it with the learned potential PET-OMat"}, "ground_state": {"method": "r²SCAN+U+rVV10", "program": "dft", "energy_above_hull_meV_per_atom": 122, "magnetic_order": "antiferromagnetic"}, "notes_on_the_results": {"notes": ["The gap of these bands, 0.61 eV, is well under HSE06's, 1.06, but HSE06 can overstate the gaps of such compounds, so either may be the nearer."], "on_the_method": {"known_error": "We have no test on magnets or on bands as narrow as its electrons', whose masses depend strongly on the functional and the U, and whose real carriers often hop as small polarons."}}, "run_times": {"this_property": ["r²SCAN+U+rVV10 single point with band energies, 7 runs (10 atoms, 150 k-points, spin-polarised): from 34 s (bands at 24 k-points) to 2.8 min (bands at 320 k-points) on 16 vCPUs, summing to 9.5 min.", "BoltzTraP2, band interpolation and Boltzmann transport (10 atoms, 6 bands, 631 irreducible k-points): 13 s on 4 vCPUs (Intel Xeon).", "Together these used 2.6 vCPU-hours."]}}